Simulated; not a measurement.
{"formula": "Ba4Ge2Bi5", "space_group": "P2/m", "property": "optical response and colour of a metal", "method": {"name": "r²SCAN+rVV10", "program": "dft", "known_error": "In our tests on 21 metals, its reflectance near 633 nm missed the measured one by 4 percentage points in the median, but by 19 to 28 in copper, TiN and AuAl₂, and in an earlier test by 38 in VN."}, "notes": ["The spectrum is that of independent particles, without local fields or spin–orbit coupling. The free electrons' damping isn't calculated, but taken as 0.1 eV. The transitions between bands are smeared by 0.1 eV, and their lifetimes, which would smooth peaks and dips, are left out.", "A reflectance is a flat surface's at normal incidence, and the colour is that of its mirror reflection in daylight. They and ε are means over polarisations. The film is free-standing and has that mean ε, and the sunlight is AM1.5G. The sphere is far smaller than the wavelength, and a value for a range is a mean over photon energy. The dip is the lowest clear local minimum from 390 to 750 nm, and its place is only rough.", "The lowest plasmon is taken as the first energy at which ε₁ rises through zero with an ε₂ under 2, or under 5 if that zero is sharp. The strongest peak of energy loss can lie far higher. Over 8 eV ε₁ often grazes zero, so the plasmon can be many eV wide, and another zero could have counted. Its energy hasn't been tested against measurement."], "structure": {"cell": {"a": 8.042, "b": 5.051, "c": 9.662, "beta": 95.95}, "sites": [["Ba", "2m", 0.2597, 0, 0.5971], ["Ba", "2m", 0.2813, 0, 0.134], ["Ge", "2n", 0.4282, 0.5, 0.3785], ["Bi", "1b", 0, 0.5, 0], ["Bi", "2n", 0.0706, 0.5, 0.3431], ["Bi", "2n", 0.3642, 0.5, 0.8699]], "relaxed_in": "r²SCAN+rVV10", "starting_structure": "a calculated one from the Alexandria database"}, "values": {"unscreened_plasma_energy_of_free_electrons_eV": 3.29, "least_unscreened_plasma_energy_over_polarisations_eV": 2.31, "polarisation_of_plasmon_and_onset": "in the direction in which the crystal conducts best", "lowest_plasmon_eV": 10.53, "interband_onset_eV": null, "reflectance_percent": {"450 nm": 48, "550 nm": 47, "633 nm": 43, "650 nm": 43}, "permittivity_at_633_nm": {"ε1": 3.1, "ε2": 13}, "dip_in_reflectance": {"wavelength_nm": 720, "reflectance_percent": 42}, "interband_ε2": {"0.5 eV": 52, "0.75 eV": 27, "1 eV": 19, "1.25 eV": 18, "1.5 eV": 13, "2 eV": 13, "3 eV": 9.8, "5 eV": 6.1}, "colour_CIELAB": {"L*": 74, "a*": -2, "b*": -2, "C*": 3}, "sunlight_absorbed_by_an_opaque_piece_percent": 50, "daylight_through_a_10_nm_film_percent": 32, "width_of_hyperbolic_range_eV": 0.0, "absorption_of_a_small_sphere_in_water_um2_per_um3": {"400 to 700 nm": 15, "700 to 1350 nm": 7.5}, "mean_interband_ε2_from_800_to_2500_nm": 23}, "ground_state": {"method": "r²SCAN+rVV10", "program": "dft", "energy_above_hull_meV_per_atom": 56, "magnetic_order": "none"}, "notes_on_the_results": {"notes": ["The free electrons' plasma energy is 3.29 eV (4.1 at 18° from c, 3.2 at 24° from a and 2.3 along b). The plasmon is given for light polarised in the direction in which the crystal conducts best. With the transitions between bands, the lowest plasmon lies at 10.53 eV, where that polarisation's ε₁ rises through zero and ε₂, with the free electrons' part, is 0.57.", "For light polarised in the direction in which the crystal conducts best, the ε₂ of the transitions between bands is already over 1 at 0.3 eV, the lowest energy that is looked at, so no onset is given. A clear window, in which it stays under 1 just above the plasmon, is looked for only where the plasmon lies under 5 eV.", "At 633 nm, by axis, ε is −3.6 + 18i at 10° from c, 4.7 + 17i at 16° from a and 8.3 + 4.3i along b. Depending on the polarisation, the reflectance runs from 27 to 56%, a contrast of 29 points.", "Between 0.5 and 5 eV, a small sphere of it in water absorbs with its most prominent peak at 1.00 eV, where its cross-section for each volume is 8.1 μm² per μm³ and ε is −1.4 + 5.2i for the polarisation that absorbs most. By 5 eV that cross-section has risen further, to 84. The sphere's plasmon needs ε₁ near −3.5 and a small ε₂.", "From 0.95 eV to 5.61 eV, ε₁ is negative for one polarisation and positive for another. But to count as hyperbolic it has to be larger in size than ε₂ in both, and no such range is 0.05 eV wide. Within that stretch it comes nearest at 1.24 eV, where ε is −16 + 24i at 38° from a and 2.4 + 3.7i along b."]}, "run_times": {"this_property": ["r²SCAN+rVV10 single point with independent-particle optics (11 atoms, 168 k-points, 84-point k-mesh for the optics, 197 bands, k·p interpolation between the k-points): 63 s on 16 vCPUs (AMD EPYC)."]}}